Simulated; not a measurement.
{"formula": "Pd9AuSn2", "space_group": "P4/mmm", "property": "electric field gradients and quadrupole couplings", "method": {"name": "r²SCAN", "program": "our DFT code", "known_error": "These runs use's own PAW data, which differ from the ground state's."}, "notes": ["The gradients are for atoms at rest. Vzz is the tensor's principal value of largest size. A coupling is the size of eQVzz/h, for the isotope's tabulated quadrupole moment Q (Stone, IAEA, INDC(NDS)-0833, 2021). A site's number counts its element's sites in the structure's order.", "Spin–orbit coupling is left out, which can move the gradients at and beside Au and Sn. In our tests it moved some heavy elements' by next to nothing, and Bi's in Bi₂Se₃ by over half."], "caution": "Some of these results are doubtful; see the notes after them.", "structure": {"cell": {"a": 4.009, "c": 11.847}, "sites": [["Pd", "1a", 0, 0, 0], ["Pd", "2e", 0, 0.5, 0.5], ["Pd", "2g", 0, 0, 0.3341], ["Pd", "4i", 0, 0.5, 0.1675], ["Au", "1c", 0.5, 0.5, 0], ["Sn", "2h", 0.5, 0.5, 0.3297]], "relaxed_in": "r²SCAN", "starting_structure": "a calculated one from the Alexandria database"}, "values": {"sites": {"Pd1": {"Vzz_1e21_V_per_m2": 2.45, "asymmetry": 0.0, "isotope": "105Pd", "quadrupole_coupling_size_MHz": 39.1, "highest_NQR_line_MHz": 11.7}, "Pd2": {"Vzz_1e21_V_per_m2": -8.55, "asymmetry": 0.1, "isotope": "105Pd", "quadrupole_coupling_size_MHz": 136, "highest_NQR_line_MHz": 40.8}, "Pd3": {"Vzz_1e21_V_per_m2": -6.8, "asymmetry": 0.0, "isotope": "105Pd", "quadrupole_coupling_size_MHz": 108, "highest_NQR_line_MHz": 32.5}, "Pd4": {"Vzz_1e21_V_per_m2": -3.04, "asymmetry": 0.35, "isotope": "105Pd", "quadrupole_coupling_size_MHz": 48.5, "highest_NQR_line_MHz": 14.2}, "Au": {"Vzz_1e21_V_per_m2": 2.62, "asymmetry": 0.0, "Vzz_axis": "along c", "isotope": "197Au", "quadrupole_coupling_size_MHz": 34.6, "highest_NQR_line_MHz": 17.3}, "Sn": {"Vzz_1e21_V_per_m2": -2.02, "asymmetry": 0.0}}}, "ground_state": {"method": "r²SCAN", "program": "our DFT code", "energy_above_hull_meV_per_atom": 24, "magnetic_order": "none"}, "notes_on_the_results": {"notes": ["By Löwdin's projections in our DFT code, Au's d orbitals hold 9.69 electrons, and dxy + dx²−y² − (dxz + dyz)/2 − dz² is 0.00, with z along the axis of Vzz. These counts move charge from anions to cations, so they compare only between sites with like neighbours, and to about 0.03 electron. A positive imbalance makes Vzz more positive, but uneven p orbitals, which aren't counted, often outweigh it.", "The gradient at Pd1, Pd2, Pd3 and Pd4 is what is left of large parts that cancel. In our repeats of gradients over 0.3 × 10²¹ V/m² that passed our other checks, our DFT code's and VASP's sizes differed by over a quarter at 3 of 36 sites of Pd.", "The gradient at Au is less sure than the known error says. Those of linear gold(I) were 11 to 38% too small, and those of square-planar gold(III) up to 1.9 mm/s off, most of all where the measured one is near zero.", "At Pd1, Pd2, Pd3, Pd4 and Sn, a coarser mesh of k-points may change the gradient by up to a quarter, or by 0.04 × 10²¹ V/m² where it is small."]}, "run_times": {"this_property": ["Our DFT code, r²SCAN single point with electric field gradients (12 atoms, 968 k-points): 41 s on 4 vCPUs (Intel Xeon).", "Our DFT code, r²SCAN single point with electric field gradients on a coarser k-mesh as a check (12 atoms, 432 k-points): 37 s on 4 vCPUs (Intel Xeon).", "Our DFT code, r²SCAN single point (12 atoms, 432 k-points): 41 s on 4 vCPUs (Intel Xeon).", "Together these used 7.9 vCPU-minutes."]}}